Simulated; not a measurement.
{"formula": "AlNb2Te4", "space_group": "P2_1/c", "property": "relaxed structure and formation energy", "method": {"name": "r²SCAN+rVV10", "program": "dft", "known_error": "On layered crystals in our tests, it missed measured formation enthalpies by 0.08 eV per atom and volumes by 1.9% on average. Its competing phases and elements may have used any of our builds. Put on one zero, their energies agreed within 0.13 meV per atom in nine of ten, but about one magnetic run in fifty ended in another state."}, "notes": ["A learned potential took the relaxation's first steps, and DFT finished it. No distortion of lower symmetry was looked for, except any that an order of spins or orbitals brings, so the crystal may be unstable against one.", "The values with spin–orbit coupling rest on a further run, with no atom moved and the spins started along c. All the others leave it out.", "The hull is built from a list of measured and predicted phases of these elements, in the same method. Most of those were relaxed by a learned potential and then loosely by DFT, which in a few left the potential's cell as it was.", "In our tests the cohesive energies of 22 transition metals missed by 0.4 eV per atom on average, and a compound carries its elements' errors in proportion.", "The states at the Fermi level are averaged over about 0.1 eV.", "A label such as Nb1 counts that element's sites, in the structure's order.", "The formation energy is relative to fcc Al, bcc Nb and trigonal Te.", "Our list of phases has no other structure of this formula, so none was compared."], "caution": "Some of these results are doubtful; see the notes after them.", "values": {"formation_energy_eV_per_atom": -0.583, "energy_above_hull_meV_per_atom": 0, "cohesive_energy_eV_per_atom": 4.48, "band_gap_eV": 0.0, "states_at_fermi_level_per_eV_per_atom": 0.37, "unenhanced_sommerfeld_coefficient_mJ_per_K2_per_mol_of_atoms": 0.86, "density_g_per_cm3": 6.45, "volume_Å3_per_atom": 26.58, "magnetic_order": "ferromagnetic", "kind_of_order_is_decided_in_this_method": false, "net_moment_μB_per_formula_unit": 0.47, "formation_energy_with_spin_orbit_eV_per_atom": -0.577, "band_gap_with_spin_orbit_eV": 0.0, "dimensions_of_bonding": 2, "is_polar": false, "nearest_neighbours_Å": {"Al–Te": 2.72, "Nb–Te": 2.82}, "neighbours": {"Al": "4 Te (1 at 2.72 and 3 at 2.73 Å) and 4 Nb (2 at 2.85 and 2 at 2.89 Å)", "Nb1 and Nb2": "6 Te at 2.82 to 2.98 Å, 2 Al at 2.85 to 2.89 Å and 3 Nb (1 at 2.94 and 2 at 3.55 to 3.56 Å) [NbTe₆ trigonal prism]", "Te1, Te2, Te3 and Te4": "1 Al at 2.72 to 2.73 Å and 3 Nb at 2.82 to 2.98 Å"}, "lowest_mixture_of_other_formulas": [{"formula": "AlNb3Te6", "space_group": "Pnma", "share_of_atoms": 0.913, "formation_energy_eV_per_atom": -0.568, "structure_is_by_analogy": true}, {"formula": "NbAl3", "space_group": "I4/mmm", "share_of_atoms": 0.048, "formation_energy_eV_per_atom": -0.476, "structure_is_from": "the Materials Project"}, {"formula": "Al2Te3", "space_group": "P2_1/c", "share_of_atoms": 0.04, "formation_energy_eV_per_atom": -0.526, "structure_is_from": "the Materials Project"}], "energy_above_that_mixture_meV_per_atom": -21}, "structure": {"cell": {"a": 6.488, "b": 8.158, "c": 14.783, "beta": 107.96}, "sites": [["Al", "4e", 0.25, 0.1244, 0.2493], ["Nb", "4e", 0.1465, 0.7148, 0.7495], ["Nb", "4e", 0.3529, 0.0364, 0.7506], ["Te", "4e", 0.0628, 0.014, 0.3797], ["Te", "4e", 0.1203, 0.5151, 0.3809], ["Te", "4e", 0.3799, 0.7332, 0.1198], ["Te", "4e", 0.4381, 0.2359, 0.1197]], "relaxed_in": "r²SCAN+rVV10", "before_relaxation": {"source": "a guess, made by putting other elements into another crystal's structure, and relaxing or resizing it with learned potentials", "space_group": "P2_1/c", "cell": {"a": 6.51, "b": 8.209, "c": 15.497, "beta": 106.6}, "sites": [["Al", "4e", 0.2499, 0.1255, 0.2497], ["Nb", "4e", 0.1453, 0.7147, 0.75], ["Nb", "4e", 0.3545, 0.0341, 0.75], ["Te", "4e", 0.0548, 0.0146, 0.3735], ["Te", "4e", 0.1139, 0.5142, 0.3737], ["Te", "4e", 0.3865, 0.7365, 0.1266], ["Te", "4e", 0.4455, 0.2367, 0.1264]]}}, "notes_on_the_results": {"notes": ["Another state ties with parallel spins, which are shown by convention.", "Through its 4 Te, Al shares edges with 6 Nb. Through its 6 Te, each Nb shares a face with 1 Nb, and edges with 3 Al and 4 Nb.", "The strongest bonds, judged by their lengths, form layers, and the shortest contact between those is Te–Te at 3.89 Å.", "The magnetic order is undecided, since the lowest states are too close to rank with confidence. DFT often gives a metal weak moments that the real one lacks, so this one's may not be real.", "Its states at the Fermi level have no value with spin–orbit coupling, since the ground state and the further runs with it and without it don't all have the same net moment, which may or may not be the coupling's doing."]}, "run_times": {"relaxation_and_ground_state": ["The learned potential PET-MAD, first guess at the structure, which DFT may not use (28 atoms): 15 s on 4 vCPUs (AMD EPYC).", "r²SCAN+rVV10 single point, 58 runs: from 21 s (56 atoms, 24 k-points, spin-polarised, light settings) to 4.4 min (28 atoms, 48 k-points, spin-polarised, light settings) on 16 vCPUs, summing to 97 min.", "r²SCAN+rVV10 relaxation, 5 runs: from 56 s (28 atoms, 120 k-points, 2 steps) to 7.0 min (56 atoms, 60 k-points, spin-polarised, 5 steps) on 16 vCPUs, summing to 14 min.", "r²SCAN+rVV10 single point with band energies (28 atoms, 120 k-points, bands at 110 k-points, spin-polarised): 4.5 min on 16 vCPUs (Intel Xeon).", "r²SCAN+rVV10 single point with density of states, 2 runs (28 atoms, 30 k-points, 240-point k-mesh for the density of states, spin-polarised): 2.5 to 4.0 min each on 16 vCPUs (Intel Xeon).", "r²SCAN+rVV10+SOC single point with density of states (28 atoms, 30 k-points, 240-point k-mesh for the density of states): 6.8 min on 16 vCPUs (Intel Xeon).", "Together these used 34 vCPU-hours."]}}